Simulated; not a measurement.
{"material": "amorphous SiO₂/largely crystalline HfO₂ with an oxide layer of W, at 10.9×10¹⁴ cations/cm²", "family": "thinner and thicker dipole layers between amorphous silica and largely crystalline hafnia", "design": {"dopant": "W", "codopant": null, "share": 50, "cations": 12}, "added_cations_1e14_per_cm2": {"W": 10.88}, "method": "Learned potentials made this structure. NEP89 quenched the two films, and PET-MAD relaxed them, and then, with every mass set to 25 u, melted the middle of the stack at 5000 K, held it at 3200 K for 4.5 ps, cooled it to 1400 K in 9 ps and then to 100 K, and relaxed it. r²SCAN at 500 eV (PAW, Γ point, dipole correction) then relaxed it for up to 12 steps, towards 0.12 eV/Å. Atoms tagged 0 stayed where the potentials put them, and those tagged 2 moved as one body. The undoped stacks' and crystalline oxides' values were calculated beforehand in the DFT code, with the same PAW files. A threshold shift is the vacuum step of a blank, which is the same stack with a layer of HfO₂, less this stack's. Each film's order is measured by the strongest Bragg peak of its outermost 12 cations, which is 1 in a perfect crystal. With only that many atoms, even a glass has a sizeable peak by chance. They are mostly atoms that are held during the melt, so either film can be less ordered nearer the layer. A cell counts only if a chain of bonds to oxygen joins the silica to the hafnia. By our own rule, a bond is within 1.25 times the sum of two covalent radii, or 3.1 Å for Ag, Cd, Hg, Tl, Pb, Bi and Po. This test wasn't applied to the blank's cells, or to those of the check against measurements. The blank's layer has as many cations as this one. What HSE06 adds to the blank is taken from a blank with eight.", "check_against_measurements": "At this dose the method failed its check. With La, Al and Y, mean shifts from the blank were 0.37 V off, where predicting no shift gives 0.29, though the three came out in the measured order. From the stack with no layer, which wasn't the check's zero, they were 0.20 V off. The measured values were interpolated or scaled from other doses, and the other elements and quantities are unchecked at this one. No measured shift was compared for W.", "limits": "There is no silicon channel, gate metal or fixed charge, and the layer was put at the interface by hand. The potentials have no explicit long-range electrostatics. PET-MAD's energies favour large dipoles more than r²SCAN's do, so it probably exaggerates differences between layers. The slab's free faces can set its gap. The melt's height is fixed by an assumed volume for each oxide, which the added thickness mostly repeats.", "zero_of_the_shifts": "The blank only adds HfO₂ to HfO₂, which should shift nothing, yet its vacuum step lies 0.41 ± 0.05 V from that of the stack with no layer, for an unknown cause. So the zero of these shifts is unsure by about that much, and those from the blank were mostly more negative than the measured ones. This layer's mean shift is negative from the blank and positive from the stack with no layer, so the calculation doesn't show which way it moves a threshold.", "threshold_shift_of_all_cells_V": {"mean": -0.392, "standard_error": 0.086, "cells": 108, "mean_from_the_stack_with_no_layer": 0.01}, "r2SCAN": {"vacuum_step_hafnia_less_silica_eV": -1.159, "slab_gap_eV": 2.583, "highest_filled_state_shares": {"Si": 0.0, "O": 0.95, "Hf": 0.05, "W": 0.0}, "lowest_empty_state_shares": {"Si": 0.0, "O": 0.37, "Hf": 0.04, "W": 0.59}, "threshold_shift_V": -0.603, "largest_force_left_eV_per_angstrom": 0.133, "dopants": {"W": {"effective_coordination_number": 4.44, "oxygen_bond_angstrom": 1.836, "share_of_its_oxygens_on_Si": 0.04, "share_of_its_oxygens_on_Hf": 0.54}}, "strongest_Bragg_peak_of_the_outermost": {"Hf": 1.0, "Si": 0.6}, "fewest_bonds_to_cut_to_part_the_films": 2, "Si_O_Si_bridges": 47, "oxygens_on_one_Si": 2, "O_O_bonds": 0}, "structure_from_the_learned_potentials": {"cell_angstrom": [10.5, 10.5, 33.0], "elements": "Si O O Si O O O O O O O O O O Si O O O O Si O Si O Si O O O Si O O Si O Si Si O O O O O Si O O Si Si Si Si Si O O O O O O Si Si O O O Si Si Si Si O O O O O O Si Si O O O O Hf O O Hf Hf O O Hf O O O O O Hf Hf O O Hf Hf O O Hf O O O O O Hf O O O Hf Hf Hf O O Hf O O O Hf O O O O O O O O Hf O Hf Hf Hf Hf O O O O O O O O Hf Hf Hf Hf O O O O O W O W W O O W O O O O O O O O O W O O O O W O O W O O O O W O O O W O W O O O W O O O W O O", "tags": "100111110011010010000000101011011001100100010100000110010011110011111001221221222221111112221121211121212221121212221122112211212111221212221111111111111111111111111111111111111111111111111111", "positions_angstrom": [[5.378, 5.306, 10.022], [6.033, 1.217, 6.422], [3.886, 8.082, 8.738], [3.242, 4.415, 11.884], [10.012, 10.05, 15.121], [0.295, 6.708, 11.887], [10.251, 0.588, 9.902], [6.786, 4.695, 10.591], [4.447, 2.524, 8.148], [1.002, 2.716, 5.385], [3.499, 2.938, 12.5], [6.543, 2.928, 16.828], [8.086, 0.843, 8.108], [1.325, 7.933, 9.771], [3.244, 1.565, 8.678], [6.092, 9.52, 7.954], [1.616, 4.495, 11.747], [9.304, 9.105, 8.156], [6.905, 5.936, 6.15], [1.547, 9.244, 5.989], [5.449, 5.414, 8.401], [9.769, 4.477, 8.618], [0.288, 3.91, 7.517], [2.596, 6.413, 6.112], [6.615, 0.068, 12.498], [10.462, 9.365, 5.71], [7.587, 2.46, 11.683], [6.982, 0.121, 7.124], [3.813, 5.705, 12.74], [4.06, 4.441, 10.461], [2.14, 1.703, 6.0], [9.305, 4.5, 11.776], [4.201, 7.16, 12.06], [4.805, 9.402, 8.925], [7.857, 9.764, 6.056], [8.829, 3.435, 9.465], [2.735, 7.871, 11.859], [8.753, 5.523, 7.927], [1.642, 5.239, 5.514], [2.981, 1.538, 11.841], [5.622, 3.816, 6.249], [9.032, 7.354, 6.093], [8.516, 5.862, 6.363], [7.672, 1.256, 12.764], [4.952, 2.414, 6.598], [9.773, 10.324, 11.306], [9.152, 8.893, 6.521], [4.192, 6.049, 6.092], [2.104, 0.169, 5.448], [2.278, 7.878, 5.407], [9.487, 4.816, 5.502], [2.831, 1.778, 10.227], [0.372, 9.266, 11.878], [5.515, 5.344, 6.765], [2.284, 7.912, 8.489], [5.364, 9.556, 10.414], [2.138, 6.531, 7.667], [2.01, 1.713, 7.636], [8.986, 10.381, 9.082], [1.202, 7.939, 11.375], [0.216, 5.193, 11.315], [8.102, 3.788, 10.896], [3.814, 0.082, 8.516], [1.738, 9.137, 7.592], [0.19, 5.241, 9.702], [8.435, 9.747, 10.514], [5.097, 6.74, 10.752], [4.026, 0.363, 12.187], [5.263, 9.841, 12.0], [0.465, 4.179, 5.927], [3.65, 2.209, 5.65], [5.039, 8.392, 12.737], [7.287, 10.078, 27.549], [2.039, 3.067, 27.566], [7.614, 8.255, 23.586], [2.039, 10.072, 27.554], [4.482, 6.564, 27.615], [1.762, 8.308, 23.417], [5.911, 3.067, 26.075], [9.726, 3.071, 27.612], [7.286, 3.074, 27.542], [0.666, 10.072, 26.082], [9.728, 6.574, 27.606], [1.053, 7.772, 21.459], [0.776, 6.593, 23.933], [6.054, 6.602, 23.743], [2.306, 7.163, 19.104], [1.666, 1.425, 23.367], [6.988, 4.695, 23.354], [2.038, 6.574, 27.565], [4.482, 3.062, 27.61], [0.668, 3.074, 26.091], [4.918, 6.789, 21.848], [0.795, 3.174, 23.98], [10.051, 4.822, 25.797], [4.94, 7.088, 17.896], [2.075, 8.32, 25.602], [6.182, 9.904, 23.993], [3.23, 1.574, 19.534], [6.882, 8.018, 21.512], [7.323, 8.322, 25.597], [9.173, 4.893, 20.012], [10.05, 8.323, 25.791], [3.533, 7.791, 22.835], [2.078, 4.824, 25.609], [8.581, 8.322, 27.179], [3.331, 1.315, 27.188], [5.658, 1.151, 23.12], [8.415, 4.534, 21.852], [7.325, 4.83, 25.593], [8.822, 1.306, 23.798], [4.482, 10.064, 27.613], [0.263, 5.219, 21.446], [9.728, 10.072, 27.605], [8.578, 1.322, 27.176], [7.322, 1.323, 25.591], [7.169, 5.063, 19.668], [2.283, 9.905, 14.617], [10.05, 1.325, 25.792], [4.795, 1.315, 25.791], [4.919, 2.114, 21.407], [7.592, 1.397, 22.236], [4.8, 4.818, 25.8], [3.33, 8.314, 27.188], [5.974, 3.021, 23.965], [3.81, 3.645, 20.794], [8.578, 4.822, 27.18], [9.06, 1.454, 20.666], [5.912, 10.068, 26.08], [8.462, 10.013, 20.237], [8.686, 3.39, 23.98], [10.196, 1.397, 22.344], [2.075, 1.327, 25.603], [4.798, 8.316, 25.797], [0.389, 5.782, 18.95], [7.288, 6.573, 27.558], [2.424, 2.36, 21.689], [0.669, 6.573, 26.088], [5.917, 6.568, 26.085], [3.334, 4.815, 27.193], [10.02, 4.88, 23.404], [5.632, 7.526, 15.994], [3.662, 0.954, 23.323], [4.864, 6.809, 19.869], [8.823, 9.763, 23.637], [6.747, 5.665, 14.245], [7.768, 8.409, 19.909], [8.928, 7.074, 19.971], [3.557, 0.563, 21.216], [7.091, 6.514, 15.675], [5.3, 4.802, 21.961], [8.295, 0.86, 16.847], [1.488, 6.338, 20.554], [0.403, 2.752, 17.498], [6.365, 5.586, 17.309], [1.145, 7.751, 16.61], [9.361, 3.207, 15.172], [2.124, 3.782, 19.435], [1.537, 1.109, 12.478], [5.202, 0.76, 17.618], [0.371, 0.817, 19.705], [8.705, 4.016, 18.045], [1.268, 2.199, 18.944], [3.812, 8.864, 17.368], [1.27, 1.82, 15.131], [7.391, 2.368, 19.531], [0.927, 5.006, 16.373], [6.344, 1.324, 15.825], [8.127, 8.023, 15.294], [6.521, 8.383, 18.66], [1.651, 6.368, 17.433], [4.941, 3.716, 19.064], [3.611, 9.723, 19.745], [10.127, 3.064, 19.971], [3.375, 6.031, 17.061], [8.583, 9.684, 16.246], [9.235, 0.663, 12.612], [7.378, 1.728, 14.291], [8.948, 8.881, 17.76], [3.661, 10.489, 18.08], [2.119, 0.843, 17.585], [6.661, 3.704, 18.566], [8.835, 5.679, 16.147], [6.692, 9.984, 15.728], [2.956, 5.6, 21.313], [0.998, 0.433, 14.201], [2.105, 10.211, 21.873], [0.958, 10.095, 24.049], [4.809, 1.438, 15.103], [9.757, 4.152, 16.513], [8.593, 6.364, 23.627], [5.086, 10.21, 21.619]]}, "structure_after_r2SCAN": {"cell_angstrom": [10.5, 10.5, 33.0], "elements": "Si O O Si O O O O O O O O O O Si O O O O Si O Si O Si O O O Si O O Si O Si Si O O O O O Si O O Si Si Si Si Si O O O O O O Si Si O O O Si Si Si Si O O O O O O Si Si O O O O Hf O O Hf Hf O O Hf O O O O O Hf Hf O O Hf Hf O O Hf O O O O O Hf O O O Hf Hf Hf O O Hf O O O Hf O O O O O O O O Hf O Hf Hf Hf Hf O O O O O O O O Hf Hf Hf Hf O O O O O W O W W O O W O O O O O O O O O W O O O O W O O W O O O O W O O O W O W O O O W O O O W O O", "tags": "100111110011010010000000101011011001100100010100000110010011110011111001221221222221111112221121211121212221121212221122112211212111221212221111111111111111111111111111111111111111111111111111", "positions_angstrom": [[5.398, 5.338, 10.02], [6.033, 1.217, 6.422], [3.886, 8.082, 8.738], [3.265, 4.466, 11.88], [10.339, 10.377, 15.211], [0.322, 6.711, 11.898], [10.261, 0.587, 9.882], [6.801, 4.716, 10.582], [4.447, 2.524, 8.148], [1.002, 2.716, 5.385], [3.568, 2.993, 12.485], [6.959, 3.157, 16.636], [8.086, 0.843, 8.108], [1.334, 7.905, 9.77], [3.244, 1.565, 8.678], [6.092, 9.52, 7.954], [1.637, 4.506, 11.748], [9.304, 9.105, 8.156], [6.905, 5.936, 6.15], [1.547, 9.244, 5.989], [5.449, 5.414, 8.401], [9.769, 4.477, 8.618], [0.288, 3.91, 7.517], [2.596, 6.413, 6.112], [6.64, 0.124, 12.521], [10.462, 9.365, 5.71], [7.592, 2.461, 11.612], [6.982, 0.121, 7.124], [3.842, 5.746, 12.741], [4.064, 4.498, 10.452], [2.14, 1.703, 6.0], [9.319, 4.5, 11.766], [4.238, 7.198, 12.057], [4.805, 9.402, 8.925], [7.857, 9.764, 6.056], [8.836, 3.43, 9.449], [2.766, 7.892, 11.845], [8.753, 5.523, 7.927], [1.642, 5.239, 5.514], [3.056, 1.604, 11.814], [5.622, 3.816, 6.249], [9.032, 7.354, 6.093], [8.516, 5.862, 6.363], [7.744, 1.286, 12.708], [4.952, 2.414, 6.598], [9.802, 10.311, 11.283], [9.152, 8.893, 6.521], [4.192, 6.049, 6.092], [2.104, 0.169, 5.448], [2.278, 7.878, 5.407], [9.487, 4.816, 5.502], [2.84, 1.819, 10.218], [0.418, 9.277, 11.841], [5.515, 5.344, 6.765], [2.284, 7.912, 8.489], [5.385, 9.575, 10.408], [2.138, 6.531, 7.667], [2.01, 1.713, 7.636], [8.99, 10.381, 9.078], [1.228, 7.94, 11.372], [0.232, 5.201, 11.312], [8.115, 3.804, 10.872], [3.814, 0.082, 8.516], [1.738, 9.137, 7.592], [0.192, 5.241, 9.702], [8.456, 9.726, 10.508], [5.142, 6.774, 10.758], [4.081, 0.422, 12.156], [5.305, 9.88, 11.992], [0.465, 4.179, 5.927], [3.65, 2.209, 5.65], [5.059, 8.442, 12.735], [7.823, 10.289, 27.294], [2.575, 3.278, 27.311], [8.159, 8.468, 23.329], [2.575, 10.282, 27.299], [5.018, 6.775, 27.36], [2.292, 8.523, 23.137], [6.447, 3.278, 25.82], [10.262, 3.282, 27.357], [7.822, 3.285, 27.287], [1.202, 10.283, 25.828], [10.264, 6.785, 27.351], [1.79, 7.912, 21.095], [1.309, 6.809, 23.656], [6.59, 6.813, 23.539], [3.021, 7.099, 18.751], [2.143, 1.635, 23.119], [7.533, 4.901, 23.116], [2.575, 6.785, 27.31], [5.018, 3.273, 27.355], [1.204, 3.284, 25.836], [5.476, 7.042, 21.686], [1.314, 3.399, 23.721], [10.587, 5.032, 25.542], [5.216, 7.27, 17.766], [2.611, 8.53, 25.348], [6.696, 10.132, 23.726], [3.653, 1.852, 19.277], [7.364, 8.249, 21.296], [7.859, 8.532, 25.343], [9.654, 5.225, 19.772], [10.586, 8.534, 25.536], [4.096, 8.073, 22.656], [2.614, 5.035, 25.355], [9.117, 8.533, 26.925], [3.867, 1.525, 26.933], [6.134, 1.369, 22.883], [8.926, 4.75, 21.583], [7.861, 5.04, 25.338], [9.304, 1.533, 23.57], [5.018, 10.275, 27.358], [0.77, 5.494, 21.184], [10.264, 10.283, 27.35], [9.114, 1.533, 26.922], [7.858, 1.533, 25.336], [7.659, 5.407, 19.391], [2.582, 10.01, 14.543], [10.586, 1.536, 25.538], [5.331, 1.526, 25.536], [5.403, 2.35, 21.174], [8.072, 1.642, 22.011], [5.336, 5.029, 25.545], [3.867, 8.525, 26.933], [6.503, 3.225, 23.717], [4.364, 3.918, 20.626], [9.114, 5.032, 26.925], [9.502, 1.721, 20.452], [6.448, 10.279, 25.825], [8.798, 10.319, 20.062], [9.214, 3.617, 23.724], [10.676, 1.616, 22.104], [2.611, 1.538, 25.348], [5.334, 8.526, 25.542], [0.882, 6.041, 18.649], [7.824, 6.784, 27.304], [2.883, 2.575, 21.419], [1.205, 6.783, 25.833], [6.453, 6.779, 25.83], [3.87, 5.026, 26.938], [10.566, 5.112, 23.146], [6.007, 7.817, 15.915], [4.137, 1.19, 23.06], [5.361, 7.006, 19.722], [9.336, 9.989, 23.394], [6.913, 6.208, 13.922], [8.241, 8.67, 19.645], [9.431, 7.35, 19.832], [4.01, 0.811, 20.965], [7.376, 6.762, 15.46], [5.869, 5.029, 21.735], [8.576, 1.024, 16.972], [2.116, 6.412, 20.256], [1.039, 3.166, 17.366], [6.718, 5.774, 17.079], [1.534, 8.025, 16.499], [9.899, 3.009, 15.126], [2.61, 4.199, 19.382], [1.614, 1.182, 12.476], [5.604, 0.963, 17.49], [0.782, 1.108, 19.445], [9.21, 4.302, 17.815], [1.72, 2.556, 18.872], [4.171, 9.056, 17.177], [1.928, 2.037, 15.068], [7.866, 2.73, 19.335], [1.192, 5.317, 15.946], [6.62, 1.51, 15.779], [8.588, 8.17, 15.371], [6.883, 8.557, 18.52], [2.058, 6.53, 17.089], [5.394, 4.029, 18.862], [3.938, 9.954, 19.53], [10.642, 3.363, 19.799], [3.761, 6.261, 16.591], [8.917, 9.914, 16.289], [9.269, 0.672, 12.554], [7.62, 1.868, 14.217], [9.314, 9.078, 17.812], [4.006, 10.684, 17.861], [2.478, 0.983, 17.397], [7.108, 4.031, 18.341], [9.0, 5.532, 15.569], [7.12, 10.178, 15.626], [3.513, 5.811, 21.231], [1.356, 0.654, 14.28], [2.566, 10.443, 21.62], [1.475, 10.294, 23.795], [5.097, 1.633, 15.043], [10.136, 4.294, 16.211], [9.122, 6.576, 23.368], [5.546, 10.46, 21.322]]}, "notes_on_the_results": {"note": "This is one small cell. Its step scatters from cell to cell by 0.6 to 1.2 V, depending on the layer, so only the mean of many is a prediction. A state's shares are as the DFT code divides it among the atoms, and another division would give other shares. In 25 of the 108 cells in the mean, cutting 3 bonds or fewer would part the two films. The other 83 have a mean shift of −0.36 ± 0.10 V."}, "run_times": ["melt and quench of 2 cells with the learned potential PET-MAD, 64 runs (192 atoms): 2,823 to 6,207 s each on 4 vCPUs (AMD EPYC, Intel Xeon).", "r²SCAN relaxation, 128 runs (192 atoms): 179 to 1,510 s each on 16 vCPUs (AMD EPYC, Intel Xeon).", "HSE06 single point, 4 runs (192 atoms): 663 to 1,367 s each on 16 vCPUs (AMD EPYC, Intel Xeon)."]}